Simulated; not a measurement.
{"fragment": "CH3CHC", "formula": "C3H4", "face": "HfSi(210)", "about": "Part of a network of reactions for the thermal atomic layer deposition of HfSi on itself. The slab was cut from the crystal at rev-vdW-DF2's lattice (a = 6.878, b = 3.778, c = 5.234 Å), and is 6.0 Å thick, with its lowest 42% of atoms held and Si outermost. In rev-vdW-DF2 it had the lowest surface energy of 39 endings of 9 low-index faces that aren't polar, each in its smallest cell, at chemical potentials midway between those of the film's equilibria with its two neighbouring solids. In rev-vdW-DF2's tests of this slab with Cl, CO and an adatom, a finer k-mesh than the energies' moved an energy of adsorption by up to 0.004 eV (0.2%), a wider cell (where the site was the same) by 0.009 eV (0.5%), and more held layers by 0.07 eV (4.1%), where the percentages are of those energies' mean size.", "method": "Plane-wave PAW DFT. rev-vdW-DF2 made the structures and vibrations, from starts that learned potentials proposed, and r²SCAN+rVV10, optB88-vdW and RPBE are single points on those structures. optB88-vdW is close kin to rev-vdW-DF2, so their agreement shows little, and RPBE has no dispersion, so it binds large fragments too weakly. A star marks what is adsorbed. Each fragment is alone in its cell on a clean face, where a film that grows is crowded and rough. Energies are electronic, with no zero-point energy unless they say so. The slab is Hf24Si24, with its lowest 20 atoms held, in a cell of 1.07 nm² by 22.5 Å, with a dipole correction. Its k-mesh is 2×2 shifted for structures and 3×3 for energies, which are extrapolated from a Gaussian smearing of 0.2 eV. Each energy had a search for lower electronic states. rev-vdW-DF2's also tested for a magnet, and the other methods have spin only where it found one. Free molecules and solids were relaxed in rev-vdW-DF2 too, in cells and meshes of their own, and each method has one cutoff for them and the slab. Atoms count as bonded within 1.22 times the sum of their covalent radii plus 0.1 Å, and hollows of different stacking aren't told apart. Wavenumbers are with the slab held still, so by the reduced mass the stretch of a bond to one of its atoms is too low, by up to about half where that atom is much the lighter.", "search": "The learned potential PET-MAD relaxed 112 starts, which were made by docking it at random sites. It then tried 64 changes to the lowest. Another learned potential relaxed 144 more starts. DFT relaxed 5 of the proposed structures.", "known_errors": ["Against 9 binding energies of H, O and small molecules on Ru, Rh and Ir, derived from measurements, the mean absolute error was 0.33 eV (29% of the mean size) in rev-vdW-DF2, 0.49 (43%) in r²SCAN+rVV10, 0.33 (29%) in optB88-vdW and 0.29 (25%) in RPBE. In rev-vdW-DF2, all of them were too strong. RPBE's error is mostly that of NH₃ and two alkanes, which it binds too weakly or not at all. In rev-vdW-DF2, 7 differences between them of over 0.2 eV (0.61 on average) were 25% off, and 100% had the right sign. So rev-vdW-DF2 missed our pass mark (0.2 eV and 25%, with differences under 50% off and 85% right in sign). Trends between faces are barely tested. No measured case had a halogen, a precursor or a large ligand, or was on Mo or a compound.", "A random 75 early fragments were searched again, about three times as hard and from another seed. In rev-vdW-DF2 that found a state over 0.1 eV lower (3% of a mean formation energy) in 6 of them, by at most 0.8 eV. The larger ones among them had had about 50 to 65 starts on PET-MAD, where later ones have 112."], "first_starts_that_became_something_else_on_PET-MAD": {"CH3CCH*": 1}, "formation_energy_eV": {"reaction": "3 CH4(g) → CH3CHC* + 4 H2(g)", "rev-vdW-DF2": 2.51, "r²SCAN+rVV10": 2.85, "optB88-vdW": 2.47, "RPBE": 3.48, "range": "1.01 eV, 36% of their mean size (0.38 eV without RPBE)", "signs": "agree"}, "in_rev-vdW-DF2": {"bonded": "C to 2 Hf and 1 Si; C to 1 Hf", "bonds_to_the_slab_Å": {"C1–Si(s)": [1.9], "C1–Hf(s)": [2.22, 2.38], "C2–Hf(s)": [2.73]}, "own_bonds_Å": {"C1–C2": 1.38, "C2–H3": 1.1, "C2–C4": 1.5, "C4–H5": 1.11, "C4–H6": 1.1, "C4–H7": 1.1}, "bader_charge_e": -1.36, "bader_charges_e": {"C1": -1.31, "C2": -0.1, "H3": 0.01, "C4": 0.02, "H5": 0.01, "H6": 0.0, "H7": 0.0}, "work_function_eV": {"clean": 4.4, "with_it": 4.21}, "d_band_centre_of_the_bonded_atoms_when_clean_eV": 1.42, "largest_move_of_a_slab_atom_Å": 0.17, "wavenumbers_cm-1": "90 107 184 249 273 360 410 563 733 910 989 1064 1259 1338 1399 1420 1453 2904 2965 2969 3009", "poses_and_their_eV_above_it_on_the_structures_mesh": [["C to 2 Hf and 1 Si; C to 1 Hf", 0.0], ["C to 2 Hf and 1 Si; C to 1 Hf", 0.02], ["C to 2 Hf and 1 Si; C to 1 Hf", 0.05], ["C to 2 Hf and 1 Si; C to 1 Hf", 0.11]], "structure_Å": "C1 0.00 0.00 0.91; C2 0.78 -0.66 1.84; H3 1.75 -0.24 2.15; C4 0.28 -1.78 2.70; H5 0.00 -1.38 3.70; H6 -0.61 -2.26 2.27; H7 1.05 -2.54 2.87; Hf(s) 1.14 -1.19 -0.81; Hf(s) -1.82 0.16 -0.35; Si(s) 0.48 1.61 0.03"}, "run_times": ["a search for a fragment's poses with the learned potential PET-MAD (55 atoms): 284 s on 16 vCPUs (AMD EPYC).", "relaxations with a learned potential, and not DFT (55 atoms): 22 s on one shared H100.", "rev-vdW-DF2 relaxation of a slab, 6 runs (48 to 55 atoms): 68 to 166 s each on 16 vCPUs (AMD EPYC, Intel Xeon).", "rev-vdW-DF2 single point on a slab, with a search for lower electronic states, 3 runs (48 to 55 atoms): 25 to 287 s each on 16 vCPUs (Intel Xeon).", "r²SCAN+rVV10 single point on a slab, with a search for lower electronic states, 2 runs (48 to 55 atoms): 90 to 161 s each on 16 vCPUs (AMD EPYC, Intel Xeon).", "optB88-vdW single point on a slab, with a search for lower electronic states, 2 runs (48 to 55 atoms): 50 to 126 s each on 16 vCPUs (AMD EPYC, Intel Xeon).", "RPBE single point on a slab, with a search for lower electronic states, 2 runs (48 to 55 atoms): 24 to 41 s each on 16 vCPUs (AMD EPYC).", "rev-vdW-DF2 force constants of an adsorbate by finite differences in the DFT code, 2 runs (55 atoms): 293 to 374 s each on 16 vCPUs (AMD EPYC)."]}